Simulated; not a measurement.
{"property": "binding of a point defect to a dislocation", "host": "Ge", "host_structure": "diamond-cubic", "dislocation": "90° Shockley partial", "burgers_vector": "1/6⟨112⟩, 2.32 Å long", "line": "⟨110⟩", "glide_plane": "{111}", "form": "glide set, with the single-period reconstruction, which in r²SCAN lies 0.05 eV/Å above the lowest form found", "defect": "Se in place of Ge", "series": ["Substitutes for Ge, and its vacancy, at the 90° Shockley partial (single period) in Ge, by defect", "Se in place of Ge at the dislocations of Ge, by dislocation", "Substitutional Se at the 90° Shockley partial (single period) in diamond-cubic elements, by host"], "definition": "The defect's energy in the perfect crystal less that at its best place found at the core, each over the same cell without it, so that a positive value means attraction. The defect is defined by the atoms added and removed, and may take any shape. The main value has the Fermi level at the middle of each method's own gap, and on each side the charge that HSE06 makes stable there, among those found. The cores' own bands keep their filling.", "cell": "A periodic cell of 576 atoms, 16.1 Å long along the line, has two straight dislocations of opposite sign, joined by a ribbon of intrinsic stacking fault. Each lies 20 Å from the nearest other, and the cell was strained to cancel its mean stress, except along the line. One dislocation takes the defect.", "method": "Plane-wave PAW DFT in our DFT code, at 0 K, with no vibrations or spin–orbit coupling. Every run has a cutoff of 330 eV (the middle of its fade, and below the program's default for many elements), with our DFT code's larger frozen core for Ge, and Gaussian smearing of 0.01 eV. r²SCAN relaxed the structures, at its own lattice. The values in HSE06 and a dielectric-dependent r²SCAN hybrid (5.6% exact exchange, which is 1/ε∞ in r²SCAN) are single points on those. Each supercell's energy follows our DFT code's search for lower electronic states, magnetic ones included. The reference is a perfect supercell of 576 atoms with the same length along the line. Forces are under 0.02 eV/Å, at the k-point (¼, ¼, ¼). Charged cells have Kumagai and Oba's correction, with r²SCAN's static permittivity (a mean of 17.7), and the two cells are aligned by the potential at the atoms farthest from the cores. A charge counts only where our own test finds its carriers bound to the defect, and not spread through the cell or along a core. A carrier that only a hybrid's own relaxation would trap is missed.", "search": "At the core the learned potential PET-MAD made 66 relaxations, from unlike sites and from random leaps. At each charge of the main search another learned potential relaxed 46 starts. DFT relaxed 20 structures: the lowest of those and some sites picked for their strain or bonding, and at other charges its own lowest and some with a bond opened, and some for their likeness to the crystal's best. The perfect crystal was searched likewise, with 8 in DFT.", "known_errors": "This kind of calculation missed its small check against measurements. In Si, r²SCAN binds neutral O 44% and neutral B 90% more strongly than measured, and neutral Au 53% more weakly, though measurements average over sites. A weaker check of sites, mostly against images of nitride alloys, passed with 9 of 10: in eight cases in GaN, AlN and diamond (four from one experiment) r²SCAN puts the solute on the observed side of the core, as its size alone would, and in GaN it picks the dislocation that gathers more Al, but not the one that gathers more Mg. Binding energies in other hosts, and the charge levels, are unchecked. In 15 repeats, a cell with 1.8 times the atoms changed r²SCAN's binding by 0.025 eV (3%) on average, and by up to 0.08 eV (20%) for a charged dopant in GaAs. In 5, a longer line changed it by 0.016 eV (1%) on average. In 29 random cases, two searches from different seeds, one twice as wide and neither with exchanges of atoms, gave main values within 0.05 eV in 25. For a vacancy and an interstitial in SiC they differed by 0.6 and 0.7 eV (19 and 66%). In 6 cases the energy at some charge differed by over 0.1 eV, so the other charges and the levels are less sure. On 67 bindings in 14 semiconductors, r²SCAN in VASP differed by 0.024 eV (2%) on average, and at most by 0.18 eV (43%), for Cu in InP. That leaves out five in which VASP ended in another spin state, and those in which it gave no value. In 58 tests of r²SCAN, PBEsol and RPBE on small cells, these settings gave forces within 0.5% of those at 600 eV with the default cores.", "doubts": ["Some of these results are doubtful; see the notes after them."], "charge": {"at_the_core": 0, "in_the_perfect_crystal": 1}, "binding_energy_eV": {"r²SCAN": 1.57, "HSE06": 1.62, "dielectric-dependent r²SCAN hybrid": 1.59}, "agreement": "All find attraction. They span 0.05 eV, or 3% of their mean size.", "by_charge": {"+2": {"r²SCAN at the core": "4 Ge at 2.55–2.72 Å, 0.0 μB, but not stable while the clean core is neutral, so the core itself may hold these carriers", "r²SCAN in the perfect crystal": "4 Ge at 2.61 Å, 0.0 μB"}, "+1": {"r²SCAN at the core": "4 Ge at 2.54–2.79 Å, 1.0 μB, and metastable, as freeing carriers to a band gains 1.08 eV", "r²SCAN in the perfect crystal": "4 Ge at 2.62–2.63 Å, 1.0 μB"}, "0": {"r²SCAN at the core": "4 Ge at 2.50–3.05 Å, 0.0 μB", "r²SCAN in the perfect crystal": "4 Ge at 2.62–2.63 Å, 0.0 μB", "binding_eV": {"r²SCAN": 1.76, "HSE06": 1.87}}, "−2": {"r²SCAN at the core": "leaves electrons in a band", "r²SCAN in the perfect crystal": "leaves electrons in a band"}}, "charge_levels": {"about": "Transitions between the charges that count, in eV above the perfect crystal's valence edge, so with no shallow, hydrogen-like ones. HSE06 has only the charges that r²SCAN makes stable, or nearly so, in or near its gap, at the core or in the crystal. The core's are given only within the window in which the clean core stays neutral, as judged by the clean array's bands and by opening a bond to trap two carriers.", "r²SCAN": {"crystal's_gap": 0.34, "in_the_perfect_crystal": {"+2/+1": 0.1}, "window": [0.02, 0.25], "at_the_core": "none found", "binding_eV_with_the_Fermi_level_at_the_window's_ends": [1.34, 1.65]}, "HSE06": {"crystal's_gap": 0.77, "in_the_perfect_crystal": {"+2/+1": 0.35, "+1/0": 0.64}, "window": [0.04, 0.61], "at_the_core": "none found", "binding_eV_with_the_Fermi_level_at_the_window's_ends": [0.97, 1.84]}}, "by_place": {"about": "r²SCAN's binding at each unlike place that it relaxed, with the charge 0 there and in the perfect crystal. It leaves out 1 where the defect didn't hold that charge or the other dislocation changed, which may be lower.", "columns": ["x from the core's middle (Å)", "y", "the clean site's volume (% over the crystal's)", "nearest atoms", "binding (eV)"], "rows": [[1.6, -0.7, -0.6, "4 Ge at 2.50–3.05 Å", 1.76], [-1.2, -0.7, 0.8, "3 Ge at 2.51–2.53 Å", 1.76], [2.7, 0.3, 1.3, "4 Ge at 2.49–2.86 Å", 1.32], [-2.4, 0.3, 1.7, "4 Ge at 2.50–2.89 Å", 1.27], [-0.4, -4.0, -6.1, "4 Ge at 2.51–2.64 Å", 0.7], [0.8, 3.5, 7.0, "4 Ge at 2.57–2.83 Å", 0.57], [-5.6, 0.4, 0.4, "4 Ge at 2.55–2.71 Å", 0.57]]}, "structures_in_r²SCAN": {"about": "Of the main states. Atoms are given in Å from the guest, with z along the line, and at the core y normal to {111}. The crystal's nearest neighbours are 2.46 Å apart. A Löwdin charge depends on its basis, and suits only a comparison of the two places.", "clean_core": {"period_ang": 4.02, "in_8.03_ang_of_line": {"rings_of_3_4_5_or_7_atoms": {"5": 2, "7": 6}, "atoms_without_their_four_usual_neighbours": {}}, "shortest_and_longest_bonds_ang": {"Ge–Ge": [2.4, 2.56]}, "least_and_greatest_bond_angle_deg": [96, 134]}, "at_the_core": {"ang_from_the_core's_middle": 1.7, "side": "the extra half-plane's (compressed)", "clean_site's_Voronoi_volume_percent_over_the_crystal's": -0.6, "clean_site's_neighbours": {"Ge": 4}, "electron's_potential_energy_at_the_clean_site_over_the_far_atoms'_eV": 0.05, "nearest_atoms": "4 Ge at 2.50–3.05 Å", "ang_off_its_site": 0.4, "host_atoms_that_moved_over_0.3_bonds": 0, "Lowdin_charge_e": 0.01, "moment_added_to_the_cell_muB": 0.0, "atoms": ["Se 0.00 0.00 0.00", "Ge 1.16 0.96 -2.00", "Ge 0.30 -2.49 -0.14", "Ge 0.92 0.92 2.17", "Ge -2.49 0.06 1.76", "Ge -2.51 0.00 -2.58", "Ge -3.50 0.87 -0.37", "Ge -0.18 -0.04 -3.74", "Ge -2.00 -3.22 -0.25", "Ge 3.30 0.15 1.97", "Ge 0.44 3.37 1.86", "Ge 1.41 -3.18 1.91", "Ge 3.46 0.15 -2.04", "Ge 0.51 3.39 -2.12", "Ge 1.43 -3.21 -2.18", "Ge -0.34 -0.03 4.15", "Ge -0.83 4.12 -0.16", "Ge -3.03 -2.33 1.76"]}, "in_the_perfect_crystal": {"nearest_atoms": "4 Ge at 2.62–2.63 Å", "ang_off_its_site": 0.0, "host_atoms_that_moved_over_0.3_bonds": 0, "Lowdin_charge_e": 0.03, "moment_added_to_the_cell_muB": 1.0, "guest's_Hirshfeld_moment_muB": 0.04, "charge_correction_eV": 0.05, "atoms": ["Se 0.00 0.00 0.00", "Ge 0.00 2.62 0.00", "Ge 1.24 -0.87 -2.14", "Ge -2.48 -0.87 0.00", "Ge 1.24 -0.88 2.14", "Ge -0.02 0.01 -4.04", "Ge 1.16 -3.32 -2.00", "Ge 3.52 0.01 -2.00", "Ge -0.02 0.01 4.05", "Ge -1.18 3.29 2.04", "Ge -1.18 3.29 -2.04", "Ge -2.32 -3.32 0.00", "Ge 2.36 3.29 0.00", "Ge -3.50 0.01 2.04", "Ge 1.16 -3.32 2.01", "Ge -3.50 0.01 -2.04", "Ge 3.52 0.01 2.01"]}}, "notes_on_the_results": {"doubts": ["Our DFT code warned of gap_may_close in HSE06 and the dielectric-dependent r²SCAN hybrid."]}, "run_times": ["r²SCAN relaxation of the host alone in the dipole's cell, with a search for lower electronic states, in our DFT code (576 atoms): 386 s on 32 vCPUs (AMD EPYC).", "a search of a defect's sites and shapes, with the learned potential PET-MAD, 2 runs (576 atoms): 192 to 302 s each on 16 vCPUs (AMD EPYC).", "r²SCAN relaxation of the defect in the dipole's cell, with a search for lower electronic states, in our DFT code, 20 runs (576 atoms): 31 to 124 s each on one H100.", "relaxations with a learned potential, and not DFT, 8 runs (576 atoms): 2 to 10 s each on one shared H100.", "HSE06 single point of the defect in the dipole's cell, with a search for lower electronic states, in our DFT code, 2 runs (576 atoms): 59 to 60 s each on one H100.", "HSE06 single point of the host alone in the dipole's cell, with a search for lower electronic states, in our DFT code (576 atoms): 48 s on one H200.", "r²SCAN relaxation of carriers that the clean core traps, in the dipole's cell, with a search for lower electronic states, in our DFT code, 2 runs (576 atoms): 402 to 1,248 s each on 32 vCPUs (AMD EPYC).", "dielectric-dependent r²SCAN hybrid single point of the defect in the dipole's cell, with a search for lower electronic states, in our DFT code (576 atoms): 71 s on one H100.", "dielectric-dependent r²SCAN hybrid single point of the host alone in the dipole's cell, with a search for lower electronic states, in our DFT code (576 atoms): 57 s on one H200.", "r²SCAN relaxation of the host alone in the perfect supercell, with a search for lower electronic states, in our DFT code (576 atoms): 359 s on 32 vCPUs (AMD EPYC).", "r²SCAN relaxation of the defect in the perfect supercell, with a search for lower electronic states, in our DFT code, 8 runs (576 atoms): 31 to 67 s each on one H100.", "HSE06 single point of the defect in the perfect supercell, with a search for lower electronic states, in our DFT code, 3 runs (576 atoms): 56 to 58 s each on one H100.", "HSE06 single point of the host alone in the perfect supercell, with a search for lower electronic states, in our DFT code (576 atoms): 46 s on one H200.", "dielectric-dependent r²SCAN hybrid single point of the defect in the perfect supercell, with a search for lower electronic states, in our DFT code (576 atoms): 70 s on one H100.", "dielectric-dependent r²SCAN hybrid single point of the host alone in the perfect supercell, with a search for lower electronic states, in our DFT code (576 atoms): 62 s on one H200."]}